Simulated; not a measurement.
{"step": "SiSiSi* → Si2* + Si*", "face": "Mo(110)", "about": "Part of a survey of atoms and small clusters of C, B, Si and P, some with N or O, which a precursor or co-reactant might leave in the thermal atomic layer deposition of Mo on itself. The slab was cut from the crystal at rev-vdW-DF2's lattice (a = 3.149 Å), and is 6.7 Å thick, with its lowest 50% of atoms held. In rev-vdW-DF2's tests of this slab with Cl, CO and an adatom, a finer k-mesh than the energies' moved an energy of adsorption by up to 0.03 eV (1.5%), a wider cell (where the site was the same) by 0.02 eV (0.8%), and more held layers by 0.02 eV (0.9%), where the percentages are of those energies' mean size. ", "method": "Plane-wave PAW DFT in our DFT code. rev-vdW-DF2 made the structures and vibrations, from starts that learned potentials proposed, and r²SCAN+rVV10, optB88-vdW and RPBE are single points on those structures. optB88-vdW is close kin to rev-vdW-DF2, so their agreement shows little, and RPBE has no dispersion, so it binds large fragments too weakly. A star marks what is adsorbed. Each fragment is alone in its cell on a clean face, where a film that grows is crowded and rough. Energies are electronic, with no zero-point energy unless they say so. The slab is Mo64, with its lowest 32 atoms held, in a cell of 1.12 nm² by 22.5 Å, with a dipole correction. Its k-mesh is 2×2 shifted for structures and 3×3 for energies, which are extrapolated from a Gaussian smearing of 0.2 eV. Each energy had a search for lower electronic states. rev-vdW-DF2's also tested for a magnet, and the other methods have spin only where it found one. Wavenumbers are with the slab held still, so by the reduced mass the stretch of a bond to one of its atoms is too low, by up to about half where that atom is much the lighter. Reactants and products are each at their lowest found, and apart, from runs that aren't among those timed here. Atoms count as bonded within 1.22 times the sum of their covalent radii plus 0.1 Å, and hollows of different stacking aren't told apart.", "search": "The learned potential PET-MAD began 18 scans and 40 guesses with the bonds half made, and refined the lowest, which it also tried at 24 other places. Another learned potential climbed from 32 copies of the lowest tops. A second search began from a low pose of SiSiSi* that DFT had relaxed, and DFT also tried pulling that apart. DFT tried 3 of the lowest paths, and a lower one may exist. Moves between sites and conformers are taken to be faster than the step. One calculator jumped between all these structures, which is the likely cause of any warning on its trajectory's energy.", "known_errors": ["Against 15 barriers of small molecules on Ru, Rh, Ir and NiAl, derived from measurements (three are those of functionals that match molecular beams, one of them RPBE), the mean absolute error was 0.41 eV (46% of the mean size) in rev-vdW-DF2, 0.50 (55%) in r²SCAN+rVV10, 0.35 (39%) in optB88-vdW and 0.16 (18%) in RPBE. On average rev-vdW-DF2 put the 7 from the gas 0.56 eV (77%) too low, the 5 splittings on the surface 0.29 eV (31%) too low and the 3 recombinations 0.28 eV (22%) too high. In rev-vdW-DF2, 29 differences between them of over 0.2 eV (0.87 on average) were 58% off, and 86% had the right sign. So rev-vdW-DF2 missed our pass mark (0.2 eV and 25%, with differences under 50% off and 85% right in sign). RPBE met it. Trends between faces are barely tested. No measured case had a halogen, a precursor or a large ligand, or was on Mo or a silicide.", "No measured case had B, Si, P, a bare cluster or a C–C scission, and the error in an energy of formation grows with each atom.", "A random 162 steps were searched again on PET-MAD alone, about three times as hard and from another seed. In rev-vdW-DF2 its top was over 0.1 eV lower (about 14% of a typical barrier) in 24, and that much higher in 11. Only 10 of the lower ones were converged saddles that lead to the products, and those were at most 0.5 eV lower.", "As a test of the program alone, VASP made r²SCAN+rVV10 single points on the same structures for 1099 steps of smaller fragments without spin. Its barriers differed from our DFT code's by a mean 0.004 eV (0.6% of their mean size), and by at most 0.03."], "outcome": "On the lowest proposed path DFT found no saddle, and its start relaxed straight to the products. The top is no stationary point: DFT relaxed it with its reacting coordinates held where PET-MAD's path was highest, and with springs on any other bond within the adsorbate that was about to part.", "top_above_the_reactants_eV": {"rev-vdW-DF2": 0.53, "r²SCAN+rVV10": 0.62, "optB88-vdW": 0.47, "RPBE": 0.59, "range": "0.15 eV, 27% of their mean size (0.15 eV without RPBE)"}, "reaction_energy_eV": {"rev-vdW-DF2": -0.18, "r²SCAN+rVV10": -0.2, "optB88-vdW": -0.22, "RPBE": -0.16, "range": "0.06 eV, 32% of their mean size (0.04 eV without RPBE)", "signs": "agree"}, "rates": {"about": "By transition-state theory, at kT/h over the highest in free energy of the top and the two sides, with no tunnelling, diffusion or count of equivalent paths. Where two fragments meet, a constant is per site, and is to be multiplied by both coverages. The adsorbate's atoms vibrate harmonically on a rigid slab, with imaginary modes and those under 50 cm⁻¹ raised to that, which understates the entropy of what is loosely bound.", "°C": [200, 300, 400], "forward": {"rev-vdW-DF2_zero_point_change_to_the_top_eV": -0.01, "rev-vdW-DF2_prefactor_over_the_top_at_300_°C_per_s": "3.2e+12", "log10_rate_constant_per_s": {"rev-vdW-DF2": [6.9, 7.9, 8.6], "r²SCAN+rVV10": [6.0, 7.1, 7.9], "optB88-vdW": [7.6, 8.5, 9.1], "RPBE": [6.3, 7.4, 8.2], "range": [1.6, 1.4, 1.2], "range_without_RPBE": [1.6, 1.4, 1.2]}}, "backward": {"rev-vdW-DF2_zero_point_change_to_the_top_eV": -0.01, "rev-vdW-DF2_prefactor_over_the_top_at_300_°C_per_s": "4.0e+12", "log10_rate_constant_per_s": {"rev-vdW-DF2": [5.2, 6.5, 7.4], "r²SCAN+rVV10": [3.9, 5.5, 6.5], "optB88-vdW": [5.3, 6.6, 7.5], "RPBE": [4.7, 6.1, 7.1], "range": [1.4, 1.1, 1.0], "range_without_RPBE": [1.4, 1.1, 1.0]}}}, "in_rev-vdW-DF2": {"apart": {"SiSiSi*": "Si to 4 Mo (×3)", "Si*": "Si to 4 Mo", "Si2*": "Si to 4 Mo (×2)"}, "along_the_path": {"top": {"eV_against_the_top_on_the_structures_mesh": 0.0, "parting_Si1–Si2_Å": 4.06, "bonded": "Si to 3 Mo; Si to 4 Mo (×2)"}, "after": {"eV_against_the_top_on_the_structures_mesh": -0.42, "parting_Si1–Si2_Å": 3.32, "bonded": "Si to 4 Mo (×3)"}}, "at_the_top": {"bonds_to_the_slab_Å": {"Si1–Mo(s)": [2.42, 2.44, 3.06], "Si2–Mo(s)": [2.47, 2.53, 2.77, 3.05], "Si3–Mo(s)": [2.47, 2.52, 2.78, 2.97]}, "own_bonds_Å": {"Si2–Si3": 2.44}, "bader_charge_e": -0.68, "bader_charges_e": {"Si1": -0.17, "Si2": -0.24, "Si3": -0.27}, "work_function_eV": {"clean": 4.84, "with_it": 4.96}, "d_band_centre_of_the_bonded_atoms_when_clean_eV": -0.21, "largest_move_of_a_slab_atom_Å": 0.13, "wavenumbers_cm-1": "98i 125 163 222 223 279 284 312 322", "structure_Å": "Si1 0.00 0.00 1.92; Si2 1.18 3.89 1.92; Si3 0.60 6.25 1.90; Mo(s) -1.46 -0.11 -0.01; Mo(s) 0.41 2.42 0.09; Mo(s) 1.50 -0.10 0.00; Mo(s) 3.18 2.52 0.07; Mo(s) 2.33 5.12 0.04; Mo(s) -0.51 4.98 0.02; Mo(s) 1.39 7.66 0.02; Mo(s) -1.34 7.61 0.10"}}, "run_times": ["a search for a fragment's poses with the learned potential PET-MAD (67 atoms): 159 s on 16 vCPUs (AMD EPYC).", "a search for a step's saddles with the learned potential PET-MAD, 2 runs (67 atoms): 323 to 357 s each on 16 vCPUs (Intel Xeon).", "rev-vdW-DF2 search for a saddle and its ends in our DFT code, with the learned potential PET-MAD choosing the steps, 4 runs (67 atoms): 356 to 1,199 s each on 16 vCPUs (AMD EPYC, Intel Xeon).", "rev-vdW-DF2 relaxation of a slab in our DFT code (64 atoms): 29 s on 16 vCPUs (AMD EPYC).", "rev-vdW-DF2 single point on a slab in our DFT code, with a search for lower electronic states, 3 runs (64 to 67 atoms): 19 to 283 s each on 16 vCPUs (AMD EPYC).", "r²SCAN+rVV10 single point on a slab in our DFT code, with a search for lower electronic states, 2 runs (64 to 67 atoms): 123 to 264 s each on 16 vCPUs (AMD EPYC, Intel Xeon).", "optB88-vdW single point on a slab in our DFT code, with a search for lower electronic states, 2 runs (64 to 67 atoms): 37 to 59 s each on 16 vCPUs (AMD EPYC, Intel Xeon).", "RPBE single point on a slab in our DFT code, with a search for lower electronic states, 2 runs (64 to 67 atoms): 32 to 33 s each on 16 vCPUs (AMD EPYC).", "searches for saddles and their ends with a learned potential, and not DFT (67 atoms): 13 s on one shared H100.", "rev-vdW-DF2 force constants of an adsorbate by finite differences in our DFT code (67 atoms): 190 s on 16 vCPUs (AMD EPYC)."]}